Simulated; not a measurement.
{"property": "binding of a point defect to a dislocation", "host": "Ge", "host_structure": "diamond-cubic", "dislocation": "perfect screw dislocation", "burgers_vector": "1/2⟨110⟩, 4.02 Å long", "line": "⟨110⟩", "form": "glide set, reconstructed with a double period, which in r²SCAN lies 0.06 eV/Å above the lowest form found", "defect": "Pd in place of Ge", "series": ["Substitutes for Ge, and its vacancy, at the perfect screw dislocation (glide set) in Ge, by defect", "Pd in place of Ge at the dislocations of Ge, by dislocation", "Substitutional Pd at the perfect screw dislocation (glide set) in diamond-cubic elements, by host"], "definition": "The defect's energy in the perfect crystal less that at its best place found at the core, each over the same cell without it, so that a positive value means attraction. The defect is defined by the atoms added and removed, and may take any shape. The main value has the Fermi level 48% of the way up each method's own gap, which is about as near to the middle as the clean cores stay neutral in HSE06, and on each side the charge that HSE06 makes stable there, among those found. The cores' own bands keep their filling.", "cell": "A periodic cell of 576 atoms, 16.1 Å long along the line, has two straight dislocations of opposite sign. Each lies 20 Å from the nearest other, and the cell was strained to cancel its mean stress, except along the line. They were begun undissociated, and the cell is too small for widely split partials. One dislocation takes the defect.", "method": "Plane-wave PAW DFT in our DFT code, at 0 K, with no vibrations or spin–orbit coupling. Every run has a cutoff of 330 eV (the middle of its fade, and below the program's default for many elements), with our DFT code's larger frozen core for Ge, and Gaussian smearing of 0.01 eV. r²SCAN relaxed the structures, at its own lattice. The values in HSE06 and a dielectric-dependent r²SCAN hybrid (5.6% exact exchange, which is 1/ε∞ in r²SCAN) are single points on those. Each supercell's energy follows our DFT code's search for lower electronic states, magnetic ones included. The reference is a perfect supercell of 576 atoms with the same length along the line. Forces are under 0.02 eV/Å, at the k-point (¼, ¼, ¼). Charged cells have Kumagai and Oba's correction, with r²SCAN's static permittivity (a mean of 17.7), and the two cells are aligned by the potential at the atoms farthest from the cores. A charge counts only where our own test finds its carriers bound to the defect, and not spread through the cell or along a core. A carrier that only a hybrid's own relaxation would trap is missed.", "search": "At the core the learned potential PET-MAD made 63 relaxations, from unlike sites and from random leaps. At each charge of the main search another learned potential relaxed 43 starts. DFT relaxed 15 structures: the lowest of those and some sites picked for their strain or bonding, and at other charges its own lowest and some with a bond opened. The perfect crystal was searched likewise, with 5 in DFT.", "known_errors": "This kind of calculation missed its small check against measurements. In Si, r²SCAN binds neutral O 44% and neutral B 90% more strongly than measured, and neutral Au 53% more weakly, though measurements average over sites. A weaker check of sites, mostly against images of nitride alloys, passed with 9 of 10: in eight cases in GaN, AlN and diamond (four from one experiment) r²SCAN puts the solute on the observed side of the core, as its size alone would, and in GaN it picks the dislocation that gathers more Al, but not the one that gathers more Mg. Binding energies in other hosts, and the charge levels, are unchecked. In 15 repeats, a cell with 1.8 times the atoms changed r²SCAN's binding by 0.025 eV (3%) on average, and by up to 0.08 eV (20%) for a charged dopant in GaAs. In 5, a longer line changed it by 0.016 eV (1%) on average. In 29 random cases, two searches from different seeds, one twice as wide and neither with exchanges of atoms, gave main values within 0.05 eV in 25. For a vacancy and an interstitial in SiC they differed by 0.6 and 0.7 eV (19 and 66%). In 6 cases the energy at some charge differed by over 0.1 eV, so the other charges and the levels are less sure. On 67 bindings in 14 semiconductors, r²SCAN in VASP differed by 0.024 eV (2%) on average, and at most by 0.18 eV (43%), for Cu in InP. That leaves out five in which VASP ended in another spin state, and those in which it gave no value. In 58 tests of r²SCAN, PBEsol and RPBE on small cells, these settings gave forces within 0.5% of those at 600 eV with the default cores.", "doubts": ["Some of these results are doubtful; see the notes after them."], "charge": {"at_the_core": 0, "in_the_perfect_crystal": 0}, "binding_energy_eV": {"r²SCAN": 1.36, "HSE06": 1.56, "dielectric-dependent r²SCAN hybrid": 1.43}, "agreement": "All find attraction. They span 0.20 eV, or 14% of their mean size.", "by_charge": {"+2": {"r²SCAN at the core": "leaves holes in a band", "r²SCAN in the perfect crystal": "4 Ge at 2.42–2.43 Å, 0.0 μB"}, "+1": {"r²SCAN at the core": "not calculated", "r²SCAN in the perfect crystal": "4 Ge at 2.42 Å, 1.0 μB"}, "0": {"r²SCAN at the core": "4 Ge at 2.43–2.47 Å, 0.0 μB", "r²SCAN in the perfect crystal": "4 Ge at 2.40–2.41 Å, 0.0 μB", "binding_eV": {"r²SCAN": 1.36, "HSE06": 1.56}}, "−1": {"r²SCAN at the core": "4 Ge at 2.41–2.46 Å, 1.0 μB, but not stable while the clean core is neutral, so the core itself may hold these carriers", "r²SCAN in the perfect crystal": "4 Ge at 2.38–2.41 Å, 1.0 μB"}, "−2": {"r²SCAN at the core": "4 Ge at 2.39–2.45 Å, 0.0 μB, but not stable while the clean core is neutral, so the core itself may hold these carriers", "r²SCAN in the perfect crystal": "4 Ge at 2.37–2.38 Å, 0.0 μB, and metastable, as freeing carriers to a band gains 0.14 eV"}}, "charge_levels": {"about": "Transitions between the charges that count, in eV above the perfect crystal's valence edge, so with no shallow, hydrogen-like ones. HSE06 has only the charges that r²SCAN makes stable in or near its gap, at the core or in the crystal. The core's are given only within the window in which the clean core stays neutral, as judged by the clean array's bands and by opening a bond to trap two carriers.", "r²SCAN": {"crystal's_gap": 0.34, "in_the_perfect_crystal": {"+1/0": 0.03, "0/−1": 0.31}, "window": [0.05, 0.15], "at_the_core": "none found", "binding_eV_with_the_Fermi_level_at_the_window's_ends": [1.36, 1.36]}, "HSE06": {"crystal's_gap": 0.77, "in_the_perfect_crystal": {"+1/0": 0.07, "0/−1": 0.44, "−1/−2": 0.65}, "window": [0.17, 0.42], "at_the_core": "none found", "binding_eV_with_the_Fermi_level_at_the_window's_ends": [1.56, 1.56]}}, "by_place": {"about": "r²SCAN's binding at each unlike place that it relaxed, with the charge 0 there and in the perfect crystal.", "columns": ["x from the core's middle (Å)", "y", "the clean site's volume (% over the crystal's)", "nearest atoms", "binding (eV)"], "rows": [[-2.8, -0.4, 5.4, "4 Ge at 2.43–2.47 Å", 1.36], [0.6, -2.8, 5.5, "4 Ge at 2.43–2.46 Å", 1.33], [2.8, 2.6, 2.8, "4 Ge at 2.38–2.51 Å", 1.12], [0.9, -0.4, 5.5, "4 Ge at 2.41–2.56 Å", 1.07], [-0.7, 0.7, 5.3, "4 Ge at 2.41–2.56 Å", 1.07], [-4.0, 0.6, -3.3, "4 Ge at 2.39–2.43 Å", 0.92], [-9.7, -10.2, 0.3, "4 Ge at 2.40–2.41 Å", 0.13, "between the dislocations"]]}, "structures_in_r²SCAN": {"about": "Of the main states. Atoms are given in Å from the guest, with z along the line, and at the core y normal to {111}. The crystal's nearest neighbours are 2.46 Å apart. A Löwdin charge depends on its basis, and suits only a comparison of the two places.", "clean_core": {"period_ang": 8.03, "in_8.03_ang_of_line": {"rings_of_3_4_5_or_7_atoms": {"5": 4, "7": 8}, "atoms_without_their_four_usual_neighbours": {}}, "shortest_and_longest_bonds_ang": {"Ge–Ge": [2.4, 2.64]}, "least_and_greatest_bond_angle_deg": [92, 126]}, "at_the_core": {"ang_from_the_core's_middle": 2.9, "clean_site's_Voronoi_volume_percent_over_the_crystal's": 5.4, "clean_site's_neighbours": {"Ge": 4}, "electron's_potential_energy_at_the_clean_site_over_the_far_atoms'_eV": 0.01, "nearest_atoms": "4 Ge at 2.43–2.47 Å", "ang_off_its_site": 0.14, "host_atoms_that_moved_over_0.3_bonds": 0, "Lowdin_charge_e": 0.35, "moment_added_to_the_cell_muB": 0.0, "atoms": ["Pd 0.00 0.00 0.00", "Ge -1.22 0.64 2.00", "Ge 1.90 1.03 -1.16", "Ge -1.21 0.99 -1.90", "Ge -0.04 -2.29 0.92", "Ge 1.16 -3.09 -1.06", "Ge 3.52 -0.11 0.41", "Ge -1.32 3.17 1.68", "Ge -0.22 0.08 -3.91", "Ge -3.51 0.07 -1.77", "Ge -0.01 -2.34 -3.26", "Ge -2.31 -3.24 0.63", "Ge 2.14 3.40 -0.71", "Ge -3.58 0.00 2.20", "Ge -0.25 -0.01 4.20", "Ge 3.51 -2.44 -0.48", "Ge -1.34 3.41 -2.32", "Ge 2.00 1.02 -3.74", "Ge 0.97 4.04 1.44"]}, "in_the_perfect_crystal": {"nearest_atoms": "4 Ge at 2.40–2.41 Å", "ang_off_its_site": 0.01, "host_atoms_that_moved_over_0.3_bonds": 0, "Lowdin_charge_e": 0.4, "moment_added_to_the_cell_muB": 0.0, "relaxation_volume_from_the_cell's_pressure_ang3": -1.5, "atoms": ["Pd 0.00 0.00 0.00", "Ge 0.98 -0.88 -2.01", "Ge 1.16 -0.64 2.01", "Ge -2.24 -0.87 -0.17", "Ge 0.07 2.40 0.15", "Ge 3.34 -0.01 -1.95", "Ge 1.13 -3.15 1.95", "Ge -3.37 -0.01 1.90", "Ge -1.11 3.19 -1.91", "Ge -2.34 -3.31 -0.05", "Ge 0.02 0.03 4.05", "Ge 2.34 3.31 0.04", "Ge -0.03 -0.02 -4.06", "Ge 1.14 -3.32 -2.05", "Ge 3.51 0.03 2.05", "Ge -1.15 3.32 2.06", "Ge -3.51 -0.02 -2.07"]}}, "notes_on_the_results": {"doubts": ["In r²SCAN the clean cell would itself take up charge at that Fermi level, so the neutral line isn't the true reference there.", "Our DFT code warned of gap_may_close in HSE06 and the dielectric-dependent r²SCAN hybrid."]}, "run_times": ["r²SCAN relaxation of the host alone in the dipole's cell, with a search for lower electronic states, in our DFT code (576 atoms): 391 s on 32 vCPUs (AMD EPYC).", "a search of a defect's sites and shapes, with the learned potential PET-MAD, 2 runs (576 atoms): 228 to 291 s each on 16 vCPUs (AMD EPYC, Intel Xeon).", "r²SCAN relaxation of the defect in the dipole's cell, with a search for lower electronic states, in our DFT code, 15 runs (576 atoms): 38 to 140 s each on one H100.", "relaxations with a learned potential, and not DFT, 9 runs (576 atoms): 5 to 13 s each on one shared H100.", "HSE06 single point of the defect in the dipole's cell, with a search for lower electronic states, in our DFT code, 3 runs (576 atoms): 59 to 63 s each on one H100.", "HSE06 single point of the host alone in the dipole's cell, with a search for lower electronic states, in our DFT code (576 atoms): 47 s on one H200.", "r²SCAN relaxation of carriers that the clean core traps, in the dipole's cell, with a search for lower electronic states, in our DFT code, 2 runs (576 atoms): 489 to 642 s each on 32 vCPUs (AMD EPYC).", "dielectric-dependent r²SCAN hybrid single point of the defect in the dipole's cell, with a search for lower electronic states, in our DFT code (576 atoms): 73 s on one H100.", "dielectric-dependent r²SCAN hybrid single point of the host alone in the dipole's cell, with a search for lower electronic states, in our DFT code (576 atoms): 63 s on one H100.", "r²SCAN relaxation of the host alone in the perfect supercell, with a search for lower electronic states, in our DFT code (576 atoms): 359 s on 32 vCPUs (AMD EPYC).", "r²SCAN relaxation of the defect in the perfect supercell, with a search for lower electronic states, in our DFT code, 5 runs (576 atoms): 49 to 65 s each on one H100.", "HSE06 single point of the defect in the perfect supercell, with a search for lower electronic states, in our DFT code, 5 runs (576 atoms): 61 to 76 s each on one H100.", "HSE06 single point of the host alone in the perfect supercell, with a search for lower electronic states, in our DFT code (576 atoms): 46 s on one H200.", "dielectric-dependent r²SCAN hybrid single point of the defect in the perfect supercell, with a search for lower electronic states, in our DFT code (576 atoms): 71 s on one H100.", "dielectric-dependent r²SCAN hybrid single point of the host alone in the perfect supercell, with a search for lower electronic states, in our DFT code (576 atoms): 62 s on one H200."]}